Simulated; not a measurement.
{"formula": "Ti2MnRh3", "space_group": "P4/mmm", "property": "magnetocrystalline anisotropy and orbital moments", "method": {"name": "r²SCAN with spin–orbit coupling, in the projected form, by second variation, summed by tetrahedra", "program": "dft", "known_error": "On 20 ferromagnetic metals in our tests, given their measured structures and orders, it had the measured easy direction for 16 and the anisotropy constant within a factor of two for 10, but another order can reverse its sign. r²SCAN has no unique form for spins that can tilt. On 60 random magnets with small cells, in the DFT code but with smearing, older PAW data and coarser k-meshes, the spin–orbit part in its multicollinear form, which we trust less, differed from the projected form's by a median of 21%, and had the other sign for 6. In the projected form, second variation came within 10% of self-consistent runs for 56 of the 58 of those that had both."}, "notes": ["The anisotropy is for 0 K, and includes the dipolar energy. We haven't tested the orbital moments against measurements.", "An element's sites are numbered as they come in the structure.", "The remaining notes are on the crystal's structure and ground state.", "r²SCAN can give a metal moments that are too large, or that the real one lacks, and can choose the wrong order."], "caution": "The crystal's structure or ground state is in some doubt; see the notes after the results.", "values": {"anisotropy_constant_MJ_per_m3": -0.99, "anisotropy_energy_meV_per_magnetic_atom": -0.54, "easy_plane_at_right_angles_to": "c", "direction_is_clear_of_the_k_point_error": true, "field_that_turns_it_out_of_the_plane_T": 3.8, "spin_magnetisation_T": 0.65, "orbital_moments_μB": {"spins along c": {"Mn": 0.012, "Rh2": 0.022}, "spins along a": {"Mn": 0.015, "Rh2": 0.02}}}, "structure": {"cell": {"a": 3.113, "c": 9.022}, "sites": [["Ti", "2g", 0, 0, 0.3283], ["Mn", "1a", 0, 0, 0], ["Rh", "1d", 0.5, 0.5, 0.5], ["Rh", "2h", 0.5, 0.5, 0.1728]], "relaxed_in": "r²SCAN", "starting_structure": "a calculated one from the Alexandria database"}, "ground_state": {"method": "r²SCAN", "program": "dft", "energy_above_hull_meV_per_atom": 14, "magnetic_order": "ferromagnetic", "kind_of_order_is_decided_in_this_method": false}, "notes_on_the_results": {"notes": ["Spin–orbit coupling is added to the collinear state by second variation. In r²SCAN the spin moments within atomic spheres are Mn 4.07, Rh2 0.41 μB. The magnetic atoms are taken to be those of Mn.", "The spins lie in the plane at right angles to c. Along c they cost 0.54 meV per magnetic atom more, so K = −0.99 MJ/m³, to within about 0.07 from the k-points and how they are summed.", "In meV per magnetic atom, the energy along a less that along c is made of −0.385 from spin–orbit coupling in second variation with smearing, −0.003 from removing the smearing and −0.151 from the dipolar fields between the atoms (without a sample's shape). Half the change in each element's spin–orbit energy is Ti +0.015, Mn +0.007, Rh −0.400. That splits what two elements cause together equally between them, and would add up to the first part if second order were exact.", "Orbital moments are means over a site's atoms, projected on orthogonalised (Löwdin) atomic orbitals, in second variation, and positive where parallel to the atom's spin.", "As a magnet it has no easy axis, and so no magnetic hardness.", "The dipolar part is summed over the spin density of the run without spin–orbit coupling. It leaves out each atom's field on itself, taking an atom to be all the points that lie nearest to it. With touching spheres as the atoms, it would be −0.152 meV per magnetic atom, in place of −0.151.", "In its projected form, r²SCAN sees the spin density only along the direction that is being tested, so a tilt of the spins away from that direction has no exchange field.", "The finest k-mesh has 3,456 points. The directions' energies are summed on it by tetrahedra, which have no smearing but converge more slowly with the k-mesh. The density, the spin and orbital moments and the elements' shares have a Gaussian smearing of 0.1 eV. The PAW data and the cutoff, of 528 eV, are the defaults of the DFT code.", "The remaining notes are on the crystal's structure and ground state.", "The magnetic order is undecided, since the lowest states are too close to rank with confidence."]}, "run_times": {"this_property": ["r²SCAN single point (6 atoms, 432 k-points, spin-polarised): 68 s on 4 vCPUs (Intel Xeon).", "NumPy and SciPy, dipolar sum over the spin density: 10 s on 4 vCPUs (Intel Xeon).", "r²SCAN single point with force-theorem magnetic anisotropy, continued from the converged state (6 atoms, 432 k-points, 3,456-point k-mesh for the non-self-consistent bands, spin-polarised): 7.3 min on 4 vCPUs (Intel Xeon).", "Together these used 34 vCPU-minutes."]}}